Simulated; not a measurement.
{"formula": "SrMg5Si2", "space_group": "Immm", "property": "electric field gradients and quadrupole couplings", "method": {"name": "r²SCAN", "program": "dft", "known_error": "In our tests on 74 crystals, 83 quadrupole couplings of various elements lay typically 10% from the measured ones, and within 25% four times in five, though small ones can be far off."}, "notes": ["The gradients are for atoms at rest. Vzz is the tensor's principal value of largest size. A coupling is the size of eQVzz/h, for the isotope's tabulated quadrupole moment Q (Stone, IAEA, INDC(NDS)-0833, 2021). A site's number counts its element's sites in the structure's order."], "caution": "Some of these results are doubtful; see the notes after them.", "values": {"sites": {"Sr": {"Vzz_1e21_V_per_m2": 3.77, "asymmetry": 0.12, "isotope": "87Sr", "quadrupole_coupling_size_MHz": 27.8, "highest_NQR_line_MHz": 4.63}, "Mg1": {"Vzz_1e21_V_per_m2": -1.36, "asymmetry": 0.17, "Vzz_axis": "along c (towards a neighbouring Si)", "isotope": "25Mg", "quadrupole_coupling_size_MHz": 6.52, "highest_NQR_line_MHz": 1.95}, "Mg2": {"Vzz_1e21_V_per_m2": 0.49, "asymmetry": 0.93, "Vzz_axis": "along a", "isotope": "25Mg", "quadrupole_coupling_size_MHz": 2.34, "highest_NQR_line_MHz": 0.627}, "Si": {"Vzz_1e21_V_per_m2": -0.9, "asymmetry": 0.16}}}, "structure": {"cell": {"a": 4.294, "b": 8.056, "c": 10.645}, "sites": [["Sr", "2a", 0, 0, 0], ["Mg", "2d", 0.5, 0, 0.5], ["Mg", "8l", 0, 0.1843, 0.3475], ["Si", "4j", 0.5, 0, 0.2437]], "relaxed_in": "r²SCAN", "starting_structure": "a calculated one from the Alexandria database"}, "ground_state": {"method": "r²SCAN", "program": "dft", "energy_above_hull_meV_per_atom": 37, "magnetic_order": "none"}, "notes_on_the_results": {"notes": ["At Sr and Si, a coarser mesh of k-points may change the gradient by up to a quarter, or by 0.04 × 10²¹ V/m² where it is small.", "Where the asymmetry is near 1, Vzz's sign and axis say little."]}, "run_times": {"this_property": ["r²SCAN single point with electric field gradients, 2 runs (8 atoms): 8 s (1,080 k-points) and 12 s (2,160 k-points) on 16 vCPUs (AMD EPYC)."]}}